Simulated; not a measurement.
{"formula": "ZnSiAs2", "space_group": "I-42d", "property": "point defect", "of": {"defect": "P on Si's site"}, "method": {"name": "HSE06 supercell at one k-point, with the atoms held where r²SCAN left them after a search in PBEsol, and corrected for its size", "program": "VASP 6.6.1, with our DFT code for the band gap and the permittivities, and pydefect 0.10.1 for the correction", "known_error": "Twenty donors' levels were 0.13 eV from measured ones on average, but the eight deeper than 0.1 eV were 0.3 off and the worst 1.2."}, "notes": ["Only the nearest neighbours are listed, so longer bonds may be left out.", "The remaining notes are on the crystal's structure and ground state.", "The gap in r²SCAN is typically 20 to 30% too narrow, by our tests."], "caution": "Some of these results are doubtful; see the notes after them.", "values": {"host_band_gap_eV": 1.77, "stable_charges": [1, 0, -1], "transition_levels": [{"charges": "+1/0", "above_valence_band_eV": 1.38, "below_conduction_band_eV": 0.39}, {"charges": "0/-1", "above_valence_band_eV": 1.47, "below_conduction_band_eV": 0.3}]}, "structure": {"cell": {"a": 5.606, "c": 10.926}, "sites": [["Zn", "4a", 0, 0, 0], ["Si", "4b", 0, 0, 0.5], ["As", "8d", 0.2628, 0.25, 0.125]], "relaxed_in": "r²SCAN", "starting_structure": "a calculated one from the Materials Project"}, "ground_state": {"method": "r²SCAN", "program": "our DFT code", "energy_above_hull_meV_per_atom": 0, "magnetic_order": "none"}, "notes_on_the_results": {"notes": ["Charges from +1 to −3 were calculated, in a supercell of 48 atoms whose images lie 10.4 Å apart. There, at one mean-value k-point, away from Γ, VASP relaxed 16 defect structures with PBEsol, and then, with r²SCAN, the best at each charge that the defect held. A relaxation stops, often at its first step in the second functional, once it is predicted to gain under 4 meV more in the first or 8 meV in the second, and that gain is counted. One that runs out of steps may have up to 50 meV left. The size correction (after Kumagai and Oba) uses a static permittivity of 12.6.", "VASP then ran HSE06 on four of the defect's structures and on the perfect cell, with the atoms held. Those are the states that were stable in r²SCAN or might become so, and the hybrid hasn't tested any other charge. The valence-band top is the perfect cell's highest level, moved by r²SCAN's step from its k-point to the true top, and the gap of 1.8 eV is HSE06's by our DFT code.", "As the Fermi level rises through the gap, the defect's charge goes from +1 to 0, then −1. (+1/0) lies 1.38 eV above the valence-band top and 0.39 eV below the conduction-band bottom. (0/−1) lies 1.47 eV above the valence-band top and 0.30 eV below the conduction-band bottom.", "Counting from the valence-band top, the study from r²SCAN's energies, in the same gap, has (+1/0) at 1.22 eV; (0/−1) at 1.45 eV.", "At a charge of +1, it has 4 As at 2.36 Å, where Si had 4 As at 2.37 Å. At a charge of 0, with one unpaired electron and 76% of the atoms' spin on four As and one P, it has 4 As at 2.40 to 2.45 Å, where Si had 4 As at 2.37 Å. At a charge of −1, it has 3 As at 2.33 to 2.36 Å, where Si had 4 As at 2.37 Å, and lies 1.3 Å off the site.", "The charge 0 is stable by only 0.05 eV, which is within this method's error, so it may not be stable at all."]}, "run_times": {"this_property": ["Our DFT code, r²SCAN single point (8 atoms, 75 k-points): 4 s on 4 vCPUs (AMD EPYC).", "Our DFT code, HSE06 single point with band energies (8 atoms, 5×5×5 k-mesh, bands at 3 k-points): 44 s on 16 vCPUs (AMD EPYC).", "Our DFT code, r²SCAN single point with band energies (8 atoms, 5×5×5 k-mesh, bands at 4 k-points): 4 s on 4 vCPUs (AMD EPYC).", "Our DFT code, r²SCAN DFPT Γ-point phonons, permittivity and Born charges with their ground state (8 atoms, 147 k-points, 9×9×9 k-mesh for the density and further k-points of its own for the field's response): 49 s on 16 vCPUs (AMD EPYC).", "pydefect, finite-size charge corrections, 23 runs: 1 to 3 s each on 4 vCPUs (AMD EPYC), summing to 45 s.", "Its runs, timed or not, include those on the perfect crystal, and the semilocal search for the defect's structures."]}}